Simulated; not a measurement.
{"formula": "AuRuF6", "space_group": "C2/m", "property": "Mössbauer parameters", "of": {"nucleus": "197Au"}, "method": {"name": "r²SCAN+rVV10", "program": "dft", "known_error": "Those of linear gold(I) were 11 to 38% too small, and those of square-planar gold(III) up to 1.9 mm/s off, most of all where the measured one is near zero. These runs use the DFT code's usual PAW data, as the ground state did."}, "notes": ["The hyperfine field rests on the calculated magnetic order, leaves out its orbital and dipolar parts, which can be as large, and isn't given as a value. It has hardly been tested at this nucleus, and may be several times off.", "Spin–orbit coupling is left out, which can move the gradients at and beside Au. In our tests it moved some heavy elements' by next to nothing, and Bi's in Bi₂Se₃ by over half.", "The gradients are those of the magnetic state, whose order, uneven filling of the orbitals or slight distortion can give a site a gradient or an asymmetry that the structure's symmetry forbids.", "The line was fitted to shifts from −1.47 to +2.45 mm/s, so one outside that range may be further off.", "The remaining notes are on the crystal's structure and ground state.", "Without a U, the gap in r²SCAN+rVV10 of a compound with moments on an open d shell can be several times too narrow.", "With spin–orbit coupling a gap in r²SCAN+rVV10 is usually too narrow, so it needn't be nearer the real one than the gap without.", "The magnetic orders were compared without spin–orbit coupling, which is strong on Ru, and can change which is lowest.", "r²SCAN+rVV10 can choose the wrong magnetic order, or give one to a crystal that really has none."], "structure": {"cell": {"a": 5.824, "b": 7.724, "c": 4.793, "beta": 94.38}, "sites": [["Au", "2a", 0, 0, 0], ["Ru", "2d", 0, 0.5, 0.5], ["F", "4i", 0.2071, 0, 0.6509], ["F", "8j", 0.1121, 0.3322, 0.7558]], "relaxed_in": "r²SCAN+rVV10", "starting_structure": "a calculated one from the Alexandria database"}, "values": {"sites": {"Au": {"isomer_shift_mm_per_s": null, "quadrupole_splitting_mm_per_s": -0.72, "Vzz_1e21_V_per_m2": -6.64, "asymmetry": 0.41, "Vzz_axis": "towards a neighbouring F", "contact_hyperfine_field_T": null}}}, "ground_state": {"method": "r²SCAN+rVV10", "program": "dft", "energy_above_hull_meV_per_atom": 57, "magnetic_order": "antiferromagnetic"}, "notes_on_the_results": {"notes": ["The parameters are for atoms at rest. Velocities are for the γ ray of 77.3 keV. The splitting has the sign of eQVzz, for the ground level's tabulated quadrupole moment Q of +547 mb (Stone, IAEA, INDC(NDS)-0833, 2021).", "At Au the isomer shift comes out as −8.53 mm/s.", "At Au the calculation gives a contact hyperfine field of zero.", "By Löwdin's projections in the DFT code, Au's d orbitals hold 9.69 electrons, and dxy + dx²−y² − (dxz + dyz)/2 − dz² is +0.22, with z along the axis of Vzz. These counts move charge from anions to cations, so they compare only between sites with like neighbours, and to about 0.03 electron. A positive imbalance makes Vzz more positive, but uneven p orbitals, which aren't counted, often outweigh it.", "The isomer shift is against a source in Pt, from the density at the nucleus by a straight line that is fitted to the measured shifts of 12 sites. It misses those by nearly a fifth of their range, so the shift isn't given as a value."]}, "run_times": {"this_property": ["r²SCAN+rVV10 single point with electric field gradients (16 atoms, 180 k-points, spin-polarised): 96 s on 4 vCPUs (Intel Xeon).", "r²SCAN+rVV10 single point (16 atoms, 180 k-points, spin-polarised): 25 s on 16 vCPUs (AMD EPYC).", "Together these used 13 vCPU-minutes."]}}